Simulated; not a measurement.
{"formula": "AgCuPu2O8", "space_group": "P-1", "property": "magnetic ordering temperature, exchange couplings and magnons", "method": {"name": "r²SCAN linear response, with a classical Monte Carlo", "program": "The DFT code and UppASD 6.0.2", "known_error": "Our tests had too few crystals with such spins to give its error."}, "notes": ["The spins are turned slightly, with all the electrons free to relax, and the energy is mapped on E = −Σ J e·e over pairs of unit vectors, so a positive J favours parallel spins.", "The response is on a k-mesh of 90 points, with 252 empty bands and a smearing of 0.05 eV.", "The response leaves out the U with which the crystal was relaxed.", "The Curie–Weiss temperature is much rougher than an ordering temperature, and can have the wrong sign where couplings compete.", "On Cu, r²SCAN's magnons are probably too high, as Sr₂CuO₂Cl₂'s are by over half.", "An element's sites are numbered as they come in the structure.", "The remaining notes are on the crystal's structure and ground state.", "r²SCAN binds monovalent Cu in oxides too weakly against divalent Cu and the metal, by about 0.1 eV for each Cu atom in our test against measurement. So it makes Cu₂O unstable against CuO and Cu, though the real one is stable.", "An order of f orbitals can distort a crystal far more here than it really does.", "r²SCAN+U can choose the wrong magnetic order, or give one to a crystal that really has none."], "caution": "The crystal's structure or ground state is in some doubt; see the notes after the results.", "values": {"neel_temperature_K": null}, "structure": {"cell": {"a": 4.66, "b": 4.706, "c": 7.112, "alpha": 86.08, "beta": 86.29, "gamma": 88.01}, "sites": [["Ag", "1a", 0, 0, 0], ["Cu", "1b", 0, 0, 0.5], ["Pu", "2i", 0.4956, 0.494, 0.2553], ["O", "2i", 0.2, 0.2271, 0.2867], ["O", "2i", 0.2097, 0.243, 0.7629], ["O", "2i", 0.3111, 0.7231, 0.4971], ["O", "2i", 0.3342, 0.713, 0.9976]], "relaxed_in": "r²SCAN+U (U = 1 eV on Pu)", "starting_structure": "a calculated one from the Alexandria database"}, "ground_state": {"method": "r²SCAN+U", "program": "dft", "energy_above_hull_meV_per_atom": 157, "magnetic_order": "antiferromagnetic"}, "notes_on_the_results": {"notes": ["Because of the f moments of Pu, none of the figures below is given as a value.", "In this calculation it is an insulator, with a gap of 0.28 eV. That is judged on a k-mesh, between whose points so narrow a gap may close. Its spins are Ag 0.61, Cu 0.84 and Pu 2.05 μB, with what they induce around them. The moments on O4 (0.15 μB) and O3 (0.13 μB) count as induced, and not as spins. Divalent silver is like divalent copper, for which KCuF₃ came out over four times too warm, and it has hardly been tested here. Spin–orbit coupling is left out, and the functional describes the f moments of Pu badly, so what follows may be far from the truth.", "The chief couplings in meV, each with the first atom's number of such neighbours and how their spins lie: Pu–Pu +25.7 (1 at 3.49 Å, parallel), +20.7 (1 at 3.63 Å, parallel); Ag–Cu −5.2 (2 at 3.56 Å, parallel); Cu–Pu +15.8 (2 at 3.61 Å, parallel), −2.7 (2 at 3.68 Å, opposed), −3.1 (2 at 3.70 Å, opposed); Ag–Pu +16.1 (2 at 3.71 Å, parallel), −7.4 (4 at 3.72 Å, opposed). They are chosen by strength, number and nearness, and the strongest left out is Ag–Ag −4.3 (2 at 4.71 Å, opposed).", "All of one atom's couplings add up to: Ag +58.8, Cu +34.7, Pu +102 meV. In such a sum each counts as positive where it favours this order. The model fades them out between 7 and 14 Å, and each sum is of the faded ones, though the chief couplings are given whole. In the model, parallel spins lie 26 meV per spin above this order, with the structure held.", "In the model this order is stable against every small turn, so no spiral, canting or other order lies lower.", "In a classical Monte Carlo (UppASD) it orders at 219 K, against 322 K in mean field. The Curie–Weiss temperature is +168 K for these classical spins.", "Magnons, by UppASD's linear spin-wave theory without anisotropy: their band is 228 meV wide, and long waves travel at 25 km/s in the fastest direction and 13 in the slowest.", "With the same couplings, quantum spins that all had one S would have mean-field and Curie–Weiss temperatures (S + 1)/S times as large as these classical ones. But the model's moments differ in size, and if the real spins do too, no such factor holds.", "The remaining notes are on the crystal's structure and ground state.", "The crystal's relaxation began in space group Cmmm with 12 atoms in the primitive cell, and didn't keep that symmetry.", "The ground state's moments on plutonium are the spins alone, without the orbital moments that spin–orbit coupling brings. The real moments on plutonium, and their order, may be quite different, or they may vanish.", "The crystal has moments on Ag and Cu, which have no U, and in our tests on such compounds so narrow a gap in r²SCAN+U was typically a seventh of HSE06's."]}, "run_times": {"this_property": ["r²SCAN single point (24 atoms, 48 k-points, spin-polarised, light settings): 48 s on 16 vCPUs (Intel Xeon).", "r²SCAN single point with exchange couplings (24 atoms, 90 k-points, spin-polarised): 41 min on 16 vCPUs (Intel Xeon).", "UppASD, classical Heisenberg Monte Carlo temperature scan with the model's ground state and spin waves (8 spins and 1,144 couplings per cell, supercells of some thousands of spins): 15 s on 16 vCPUs (Intel Xeon).", "Together these used 11 vCPU-hours."]}}